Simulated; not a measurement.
{"formula": "Sr8P5Br", "space_group": "I-4", "property": "band gap", "method": {"name": "HSE06, without phonons or spin–orbit coupling, but for the values that name the coupling", "program": "dft", "known_error": "In our tests on 150 semiconductors to which it gave 1 to 4 eV, HSE06 missed the measured gap by 0.3 eV on average, and was up to about 1 eV too narrow in ionic ones."}, "values": {"band_gap_eV": 2.24, "gap_type": "direct", "valence_top_at": "Γ", "conduction_bottom_at": "Γ", "least_direct_gap_eV": 2.24, "band_gap_with_spin_orbit_eV": 2.22}, "structure": {"cell": {"a": 9.292, "c": 9.235}, "sites": [["Sr", "8g", 0.0681, 0.3091, 0.9311], ["Sr", "8g", 0.0741, 0.1686, 0.3088], ["P", "2a", 0, 0, 0], ["P", "8g", 0.1335, 0.2473, 0.6207], ["Br", "2c", 0, 0.5, 0.25]], "relaxed_in": "r²SCAN+rVV10", "starting_structure": "a calculated one from the Alexandria database"}, "ground_state": {"method": "r²SCAN+rVV10", "program": "dft", "energy_above_hull_meV_per_atom": 0, "band_gap_eV": 1.9, "magnetic_order": "none"}, "notes_on_the_results": {"notes": ["The gap with spin–orbit coupling is HSE06's, less the 0.02 eV that the coupling takes from the gap in r²SCAN on this structure."]}, "run_times": {"this_property": ["HSE06 single point with band energies (14 atoms, 3×3×3 k-mesh, bands at 4 k-points): 26 s on 16 vCPUs (Intel Xeon).", "r²SCAN single point, 2 runs (14 atoms): 8 s (3×3×3 k-mesh) and 17 s (96 k-points) on 4 vCPUs (Intel Xeon).", "r²SCAN single point with band energies (14 atoms, 3×3×3 k-mesh, bands at 46 k-points): 14 s on 16 vCPUs (Intel Xeon).", "r²SCAN single point with band energies (14 atoms, 3×3×3 k-mesh, bands at 3 k-points): 6 s on 4 vCPUs (AMD EPYC).", "r²SCAN+SOC single point with band energies (14 atoms, 3×3×3 k-mesh, with a search for the band edges over many further k-points): 49 s on 16 vCPUs (Intel Xeon).", "Together these used 26 vCPU-minutes.", "Of these, the runs added for a study of the band edges with spin–orbit coupling (methods run: r²SCAN, r²SCAN+SOC) used 19 vCPU-minutes.", "A calculation may also rest on runs that weren't added for it."]}}